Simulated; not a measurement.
{"material": "amorphous Si₆₁B₃₃H₆ at 2.066 g/cm³", "family": "covalent amorphous films", "design": {"base": "Si", "second": "H", "second_percent": 6, "third": "B", "third_percent": 33, "fourth": null, "fourth_percent": 0, "packing": 89}, "nominal_atomic_percent": {"B": 33.0, "H": 6.0, "Si": 61.0}, "method": "One cell of this glass, which learned potentials quenched from the melt and DFT then relaxed. One cell's values scatter about the glass's. Springs hindered gas molecules from forming while it was hot, and where there is Si they also hinder any O from bonding to C or H. The density is an input. So fast a quench leaves far more dangling bonds than a real film has, and the composition may really crystallise or unmix. VASP then calculated the cells in r²SCAN+rVV10 at one k-point, without spin. A cell counts as relaxed if no force is over 0.15 eV/Å. A learned potential proposes how the ions follow a strain or a field, and directions in which it slides are pinned. That can leave one cell's modulus a fifth too high. The moduli are Voigt's averages, an upper bound. Neighbours are counted within 0.4 Å of the sum of their covalent radii but not across four-membered rings, and their means are over the atoms other than hydrogen. The mean bond length averages each kind of bond's median, and leaves out bonds to hydrogen. The formation energy is from the elements' crystals and molecules, whose runs had their own cutoff and k-meshes, with no correction. The electrons' responses are plain r²SCAN's. The spectrum is of independent electrons on a finer mesh, with the empty bands raised by HSE06's shift. The index is at 633 nm, from ε∞ in a finite field, with that spectrum's dispersion. A defect's absorption can pull a cell's index below √ε∞.", "check_against_measurements": {"summary": "Against measurements on deposited films, at their measured densities, this method's mean error, and its root-mean-square error in a change, were: Young's modulus 15% high and 31% (9 cases, and 4 with no value); index 31% high and 76% (10 cases, and 7 with no value); dielectric constant κ 4% low and 23% (13 cases, and 1 with no value). Over amorphous materials of all sorts, they were 1% high and 2% for 50 bond lengths, and 1% high and 13% for 53 coordination numbers. The index did no better than predicting no change. No formation energy or thermal conductivity was compared.", "properties": {"Young's modulus": {"bar": "missed, with an error in a change of 31%, against a bar of 22% and 143% for predicting no change", "least_change_taken_as_resolved": "37%"}, "dielectric constant κ": {"bar": "missed, with an error in a change of 23%, against a bar of 15% and 40% for predicting no change", "least_change_taken_as_resolved": "27%"}, "mean bond length": {"bar": "missed, with an error in a change of 2.7% among films, against a bar of 2% and 22% for predicting no change", "least_change_taken_as_resolved": "4%"}, "mean coordination number": {"bar": "missed, with an error in a change of 13% (15% among films), against a bar of 10% and 69% for predicting no change", "least_change_taken_as_resolved": "17%"}}, "failed": {"refractive index": "an error in a change of 76%, against a bar of 3.5% and 18% for predicting no change"}}, "atoms_in_the_cell": {"B": 34, "H": 6, "Si": 63}, "density_g_per_cm3": 2.066, "youngs_modulus_gpa": 111.825, "mean_coordination": 4.474, "mean_bond_length_angstrom": 2.14, "formation_energy_ev_per_atom": 0.292, "pressure_gpa": -5.37, "bulk_modulus_gpa": 57.775, "shear_modulus_gpa": 47.488, "failures": [], "structure_from_the_learned_potential": {"cubic_cell_side_angstrom": 11.987, "positions_angstrom": {"B": [[2.318, 7.312, 7.796], [3.533, 10.504, 2.644], [2.487, 8.538, 4.71], [9.963, 7.69, 9.909], [1.513, 6.228, 9.193], [11.534, 1.776, 6.191], [4.067, 4.775, 8.307], [2.246, 6.965, 10.747], [4.646, 9.172, 2.887], [4.038, 7.969, 4.084], [3.629, 9.13, 1.454], [3.882, 7.6, 2.323], [4.825, 6.302, 9.444], [2.224, 7.996, 9.357], [2.258, 7.985, 1.836], [11.207, 7.037, 0.672], [10.565, 9.381, 9.389], [9.008, 8.735, 8.749], [10.0, 7.823, 11.702], [3.838, 6.198, 11.101], [3.915, 7.966, 8.639], [0.886, 2.298, 7.143], [8.536, 7.14, 9.02], [3.738, 7.821, 10.347], [2.392, 5.478, 7.611], [3.549, 9.736, 4.188], [2.358, 5.223, 10.651], [2.536, 7.233, 3.473], [1.025, 0.751, 6.486], [8.614, 7.587, 7.295], [11.867, 3.457, 6.503], [11.57, 9.269, 6.179], [2.498, 4.445, 9.074], [3.995, 4.718, 10.083]], "H": [[5.923, 1.883, 3.481], [2.761, 3.547, 5.593], [8.136, 1.255, 4.56], [11.579, 1.849, 2.023], [3.968, 11.599, 2.438], [3.974, 10.552, 5.167]], "Si": [[1.101, 4.147, 11.892], [1.617, 4.467, 5.95], [5.939, 4.618, 5.038], [1.768, 9.99, 1.729], [5.898, 3.315, 3.054], [11.009, 10.467, 7.709], [5.667, 0.93, 11.31], [10.033, 0.659, 7.029], [0.574, 0.543, 4.597], [7.269, 9.912, 9.267], [7.51, 3.899, 8.291], [11.394, 6.744, 2.729], [8.205, 7.997, 0.593], [10.385, 7.597, 6.21], [5.384, 9.246, 7.921], [0.386, 2.092, 10.903], [1.942, 3.757, 2.094], [6.962, 11.475, 0.874], [11.379, 6.112, 9.34], [10.32, 9.874, 11.4], [10.977, 5.2, 7.19], [8.726, 1.755, 8.938], [9.2, 3.78, 0.224], [8.778, 11.965, 5.016], [1.575, 8.762, 6.477], [5.038, 1.076, 7.678], [0.874, 8.531, 3.361], [1.646, 11.065, 7.611], [7.142, 4.541, 11.378], [6.956, 6.082, 1.178], [6.992, 10.454, 5.144], [6.946, 5.962, 9.543], [6.682, 9.528, 11.532], [0.592, 10.373, 11.704], [5.416, 3.517, 7.255], [9.804, 10.902, 3.025], [11.031, 5.274, 11.628], [8.724, 5.47, 7.006], [7.992, 4.264, 2.361], [9.468, 7.148, 4.067], [4.6, 6.15, 1.079], [4.159, 6.512, 7.284], [3.646, 11.719, 11.091], [0.82, 9.576, 9.475], [4.305, 9.379, 11.549], [4.239, 3.876, 1.523], [8.246, 5.186, 4.601], [1.689, 2.551, 8.946], [6.472, 10.061, 2.886], [11.679, 10.349, 4.396], [1.599, 0.497, 0.217], [5.094, 3.332, 11.347], [1.392, 5.518, 3.676], [5.288, 6.899, 5.302], [9.335, 11.717, 0.649], [1.014, 1.566, 2.408], [8.528, 8.911, 2.737], [6.952, 8.313, 6.32], [9.945, 1.725, 11.195], [6.805, 0.364, 9.23], [1.103, 7.578, 0.29], [3.057, 0.568, 8.932], [5.144, 11.047, 6.407]]}}, "structure_relaxed_by_dft": {"cubic_cell_side_angstrom": 11.987, "positions_angstrom": {"B": [[2.355, 7.347, 7.78], [3.531, 10.499, 2.679], [2.473, 8.527, 4.706], [10.061, 7.723, 9.891], [1.555, 6.265, 9.147], [11.531, 1.793, 6.197], [4.07, 4.777, 8.316], [2.223, 6.999, 10.713], [4.672, 9.165, 2.938], [4.061, 7.931, 4.105], [3.675, 9.118, 1.491], [3.924, 7.577, 2.345], [4.783, 6.4, 9.502], [2.25, 8.047, 9.34], [2.306, 7.97, 1.832], [11.277, 7.101, 0.784], [10.587, 9.39, 9.389], [8.988, 8.786, 8.796], [10.005, 7.597, 11.714], [3.783, 6.218, 11.102], [3.934, 7.999, 8.644], [0.904, 2.362, 7.085], [8.561, 7.149, 9.121], [3.729, 7.852, 10.371], [2.437, 5.484, 7.615], [3.584, 9.698, 4.231], [2.312, 5.253, 10.628], [2.564, 7.189, 3.496], [1.039, 0.804, 6.439], [8.569, 7.704, 7.371], [11.813, 3.481, 6.452], [11.563, 9.207, 6.199], [2.512, 4.437, 9.071], [3.953, 4.727, 10.116]], "H": [[5.94, 1.847, 3.342], [2.822, 3.585, 5.533], [8.229, 1.212, 4.512], [11.486, 1.837, 2.008], [3.965, 11.598, 2.466], [3.997, 10.509, 5.212]], "Si": [[0.988, 4.291, 11.898], [1.665, 4.454, 5.972], [6.066, 4.57, 5.062], [1.792, 9.968, 1.768], [5.86, 3.306, 3.027], [11.045, 10.452, 7.708], [5.639, 0.899, 11.357], [10.068, 0.64, 7.009], [0.65, 0.507, 4.548], [7.26, 9.971, 9.322], [7.456, 3.821, 8.549], [11.392, 6.707, 2.803], [8.191, 7.935, 0.546], [10.321, 7.561, 6.241], [5.396, 9.297, 7.957], [0.361, 2.201, 10.875], [1.855, 3.777, 2.078], [6.989, 11.48, 0.94], [11.469, 6.168, 9.187], [10.446, 9.709, 11.418], [10.878, 5.236, 7.077], [8.766, 1.682, 8.939], [9.167, 3.742, 0.047], [8.835, 11.91, 4.994], [1.58, 8.777, 6.479], [5.043, 1.11, 7.765], [0.87, 8.496, 3.35], [1.652, 11.091, 7.553], [7.112, 4.197, 10.976], [6.847, 6.021, 0.715], [6.992, 10.47, 5.166], [6.851, 6.356, 9.917], [6.684, 9.578, 11.568], [0.665, 10.405, 11.721], [5.434, 3.503, 7.317], [9.846, 10.764, 3.045], [10.833, 5.455, 11.428], [8.707, 5.659, 7.729], [7.867, 4.228, 2.055], [9.464, 7.082, 4.102], [4.532, 6.136, 1.04], [4.189, 6.528, 7.296], [3.607, 11.719, 11.113], [0.889, 9.657, 9.467], [4.309, 9.39, 11.579], [4.166, 3.885, 1.544], [8.234, 5.108, 4.171], [1.697, 2.557, 8.91], [6.491, 10.033, 2.925], [11.721, 10.301, 4.409], [1.543, 0.578, 0.205], [4.974, 3.276, 11.36], [1.387, 5.486, 3.712], [5.359, 6.875, 5.314], [9.377, 11.562, 0.686], [0.936, 1.582, 2.38], [8.475, 8.794, 2.738], [6.921, 8.364, 6.368], [9.982, 1.648, 11.127], [6.803, 0.38, 9.301], [1.17, 7.52, 0.308], [3.041, 0.559, 8.949], [5.19, 11.117, 6.471]]}}, "run_times": ["melt and quenches on learned NEPs in LAMMPS, and an anneal on PET-MAD-S 1.6, 6 runs (103 to 106 atoms): 4,582 to 8,943 s each on 4 vCPUs (AMD EPYC).", "r²SCAN+rVV10 relaxation in VASP, 6 runs (103 to 106 atoms): 464 to 913 s each on 16 vCPUs (AMD EPYC, Intel Xeon).", "r²SCAN response to a field in VASP, 2 runs (103 atoms): 1,219 to 1,309 s each on 16 vCPUs (AMD EPYC).", "r²SCAN+rVV10 force constants in VASP, 2 runs (103 atoms): 355 to 421 s each on 16 vCPUs (AMD EPYC).", "r²SCAN+rVV10 elastic constants in VASP, 6 runs (103 to 106 atoms): 536 to 1,253 s each on 16 vCPUs (AMD EPYC, Intel Xeon).", "HSE06 levels in VASP, 4 runs (103 to 106 atoms): 74 to 94 s each on 16 vCPUs (AMD EPYC).", "r²SCAN optical spectrum in VASP, 4 runs (103 to 106 atoms): 361 to 563 s each on 16 vCPUs (AMD EPYC, Intel Xeon).", "r²SCAN response to a field in VASP, with no result, 2 runs: 129 to 2,257 s each on 16 vCPUs (Intel Xeon)."]}